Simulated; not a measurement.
{"formula": "BaV4O9", "space_group": "P2/c", "property": "surface energy and band edges", "of": {"face": "(1 0 -1)", "termination": "O, with O at 0.75 Å beneath it as cut"}, "method": {"name": "r²SCAN+U (U = 1 eV on V) on a slab, with HSE06 for the band edges that are marked so", "program": "dft", "known_error": "Magnets with a gap are untested, and on ten faces of other crystals ionisation energies were on average 0.8 eV too low in r²SCAN and 0.4 eV off in HSE06, and up to 1.7 and 1.1 too low. No slab in those tests had a U."}, "notes": ["The slab was started in the crystal's magnetic order, and no other was tried at the face.", "The moments are sizes, for each element's outermost atoms, however deep those lie. Each is within a sphere whose radius is about 0.4 of its atom's shortest bond, so a change in that bond at the face changes the value by that alone.", "The cut isn't flat, but goes round some atoms.", "The cut breaks 16.5 Ba–O (2.74 to 3.28 Å) and 8.3 V–O (1.97 to 2.05 Å) bonds per nm², for the two new faces together.", "The slab is bare and stoichiometric. A learned potential (PET-OMat) chose its cut and starting positions, from which r²SCAN+U relaxed it, with its middle held. A reconstruction may have been missed.", "The remaining notes are on the crystal's structure and ground state.", "r²SCAN+U can choose the wrong magnetic order, or give one to a crystal that really has none.", "A U can give moments to a compound with one d electron that really has none, as it does the metal SrVO₃, and VO₂, whose ions really pair."], "caution": "Some of these results are doubtful; see the notes after them.", "values": {"surface_energy_J_per_m2": 0.94, "ionisation_energy_eV": 5.77, "electron_affinity_eV": 4.64, "ionisation_energy_hse06_eV": 6.77, "electron_affinity_hse06_eV": 4.22, "gap_at_face_eV": 1.13, "tensile_surface_stress_averaged_over_directions_N_per_m": 0.8, "outer_atoms_move_out_from_slab_middle_A": {"O": -0.05}, "moment_within_spheres_of_topmost_atoms_μB": {"V": 0.69}, "their_moment_within_spheres_in_the_crystal_μB": {"V": 0.78}}, "structure": {"cell": {"a": 7.769, "b": 4.975, "c": 9.345, "beta": 111.34}, "sites": [["Ba", "2e", 0, 0.172, 0.25], ["V", "4g", 0.3082, 0.262, 0.6537], ["V", "4g", 0.4315, 0.2489, 0.0495], ["O", "2f", 0.5, 0.4522, 0.25], ["O", "4g", 0.1092, 0.3613, 0.6532], ["O", "4g", 0.2375, 0.0855, 0.057], ["O", "4g", 0.3321, 0.4069, 0.4664], ["O", "4g", 0.418, 0.0804, 0.8545]], "relaxed_in": "r²SCAN+U (U = 1 eV on V)", "starting_structure": "a measured one from the Crystallography Open Database", "slab": {"atoms": 168, "thickness_A": 20.8, "surface_cell": {"a": 9.74, "b": 9.95, "gamma": 90.0}}}, "ground_state": {"method": "r²SCAN+U", "program": "dft", "energy_above_hull_meV_per_atom": 7, "magnetic_order": "antiferromagnetic"}, "notes_on_the_results": {"notes": ["The slab's own levels were read only on its energy's coarse mesh, so its states may reach further into the gap.", "In HSE06 the crystal and the slab may have their open shells in different states, so its band edges are less sure.", "In the slab's middle, the orbitals that have a U started from the crystal's own filling. Near its faces they went on from a thinner slab's, which had started from that too. The free atoms were slightly shaken. Some or all of the outer V ions ended in another filling than the crystal's. The outer ions' other fillings weren't searched, and one may lie lower.", "The remaining notes are on the crystal's structure and ground state.", "Learned potentials relaxed some other structures of this formula and put them higher, and DFT didn't calculate them, so one may still be lower."]}, "run_times": {"this_property": ["The learned potential PET-OMat, first guess at the structure, which DFT may not use (56 atoms): 12 s on 4 vCPUs (AMD EPYC).", "The learned potential PET-OMat, screening and relaxations of candidate slabs, 6 runs: from 11 s (at most 96 atoms) to 20 min (at most 200 atoms, 11 faces) on 16 vCPUs (AMD EPYC), summing to 34 min.", "r²SCAN+U relaxation in a fixed cell, 6 runs (spin-polarised): from 12 min (56 atoms, 36 k-points, 7 steps) to 37 min (112 atoms, 4 k-points, cell with vacuum, 8 steps) on 16 vCPUs (AMD EPYC), summing to 2.1 h.", "r²SCAN+U relaxation in a fixed cell, 4 runs (spin-polarised, cell with vacuum): from 39 min (168 atoms, 4 k-points, 6 steps) to 12 h (280 atoms, 6 k-points, 7 steps) on 32 vCPUs, summing to 15 h.", "r²SCAN+U single point, 6 runs (spin-polarised): from 60 s (56 atoms, 36 k-points) to 7.3 min (112 atoms, 4 k-points, cell with vacuum) on 16 vCPUs (AMD EPYC), summing to 17 min.", "r²SCAN+U single point, 6 runs (spin-polarised, cell with vacuum): from 7.0 min (112 atoms, 9 k-points) to 55 min (280 atoms, 6 k-points) on 32 vCPUs (AMD EPYC), summing to 2.7 h.", "r²SCAN+U single point with band energies, 2 runs (bands at 14 k-points, spin-polarised, cell with vacuum): 78 min (168 atoms, 9 k-points) and 5.9 h (280 atoms, 6 k-points) on 32 vCPUs (Intel Xeon).", "r²SCAN+U single point with band energies (56 atoms, 20 k-points, bands at 1 k-point, spin-polarised): 47 s on 16 vCPUs (AMD EPYC).", "HSE06 single point with band energies (56 atoms, 12 k-points, bands at 2 k-points, spin-polarised): 12 min on 32 vCPUs (AMD EPYC).", "HSE06 single point, 2 runs (112 atoms, 4 k-points, spin-polarised, cell with vacuum): 1.9 to 4.1 h each on 32 vCPUs.", "HSE06 single point, out of memory (168 atoms, 4 k-points, spin-polarised, cell with vacuum): 83 s on 16 vCPUs (AMD EPYC).", "r²SCAN+U single point with band energies, out of memory (168 atoms, 9 k-points, bands at 14 k-points, spin-polarised, cell with vacuum): 44 min on 32 vCPUs (Intel Xeon).", "Together these used 1053 vCPU-hours.", "These runs were for 3 cuts of its faces together."]}}